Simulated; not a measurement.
{"formula": "SnGeS2", "space_group": "Pmn2_1", "property": "band gap under pressure", "method": {"name": "r²SCAN+rVV10, from cells of slightly less and more volume with the shape and atoms relaxed, at 0 K", "program": "dft", "known_error": "In our tests of r²SCAN on nine mostly stiff crystals without moments, the gap's dE/d ln V was on average 1.0 eV from the measured one and its dE/dP 7 meV per GPa, though a soft crystal's error per GPa can be many times that."}, "notes": ["Its molecules, chains or layers are only weakly bound to one another, so the modulus, and any slope per GPa, is rough.", "The slopes leave out spin–orbit coupling, which can change them."], "caution": "Some of these results are doubtful; see the notes after them.", "structure": {"cell": {"a": 3.787, "b": 10.806, "c": 4.441}, "sites": [["Sn", "2a", 0, 0.1382, 0], ["Ge", "2a", 0, 0.6217, 0.242], ["S", "2a", 0, 0.4054, 0.3924], ["S", "2a", 0, 0.8975, 0.8962]], "relaxed_in": "r²SCAN+rVV10", "starting_structure": "a calculated one from the Open Quantum Materials Database"}, "values": {"gap_slope_with_pressure_meV_per_GPa": null, "gap_slope_with_log_volume_eV": null, "least_direct_gap_slope_with_log_volume_eV": 2.99, "hydrostatic_bulk_modulus_GPa": 29.5}, "ground_state": {"method": "r²SCAN+rVV10", "program": "dft", "energy_above_hull_meV_per_atom": 24, "band_gap_eV": 1.05, "band_gap_with_spin_orbit_eV": 1.01, "magnetic_order": "none"}, "notes_on_the_results": {"notes": ["With 2% less and more volume (steps of 0.02 in ln V), and the shape and atoms relaxed, the pressure changes by +0.64 and −0.54 GPa, which is a bulk modulus of 29.5 GPa. Each 1% of volume changes a by 0.04%, b by 0.41% and c by 0.56%.", "The r²SCAN+rVV10 gap changes by −56 meV when squeezed and by +66 meV when stretched. Those make no single slope. The squeezed side alone gives a dE/d ln V of 2.79 eV and the stretched side 3.30, and neither counts as a result.", "The least direct gap changes by −60 meV when squeezed and by +60 meV when stretched, so its dE/d ln V is 2.99 eV and its dE/dP is −101.4 meV per GPa.", "The remaining notes are on the crystal's structure and ground state.", "At its size, the gap in r²SCAN+rVV10 is typically 20 to 40% too narrow, by our tests, and can be under half the real one."]}, "run_times": {"this_property": ["r²SCAN+rVV10 relaxation in a fixed cell, 8 runs (8 atoms, 210 k-points): from 7 s (1 step) to 18 s (5 steps) on 16 vCPUs (AMD EPYC), summing to 91 s.", "r²SCAN+rVV10 single point with band energies, 3 runs (8 atoms, 60 k-points, bands at 52 k-points): 9 to 12 s each on 4 vCPUs (AMD EPYC), summing to 32 s.", "Together these used 26 vCPU-minutes."]}}